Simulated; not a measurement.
{"formula": "Ir2Al8Si", "space_group": "C2/m", "property": "electric field gradients and quadrupole couplings", "method": {"name": "r²SCAN", "program": "dft", "known_error": "These runs use's own PAW data, which differ from the ground state's."}, "notes": ["The gradients are for atoms at rest. Vzz is the tensor's principal value of largest size. A coupling is the size of eQVzz/h, for the isotope's tabulated quadrupole moment Q (Stone, IAEA, INDC(NDS)-0833, 2021). A site's number counts its element's sites in the structure's order.", "Spin–orbit coupling is left out, which can move the gradients at and beside Ir. In our tests it moved some heavy elements' by next to nothing, and Bi's in Bi₂Se₃ by over half."], "caution": "Some of these results are doubtful; see the notes after them.", "structure": {"cell": {"a": 6.921, "b": 14.112, "c": 4.681, "beta": 132.64}, "sites": [["Ir", "4g", 0, 0.3426, 0], ["Al", "4h", 0, 0.1006, 0.5], ["Al", "4i", 0.4398, 0, 0.1896], ["Al", "8j", 0.2476, 0.3159, 0.7442], ["Si", "2a", 0, 0, 0]], "relaxed_in": "r²SCAN", "starting_structure": "a calculated one from the Alexandria database"}, "values": {"sites": {"Ir": {"Vzz_1e21_V_per_m2": -7.52, "asymmetry": 0.59, "Vzz_axis": "along b", "isotope": "191Ir", "quadrupole_coupling_size_MHz": 148, "highest_NQR_line_MHz": 78.4}, "Al1": {"Vzz_1e21_V_per_m2": -2.79, "asymmetry": 0.48, "isotope": "27Al", "quadrupole_coupling_size_MHz": 9.88, "highest_NQR_line_MHz": 2.84}, "Al2": {"Vzz_1e21_V_per_m2": 4.47, "asymmetry": 0.35, "isotope": "27Al", "quadrupole_coupling_size_MHz": 15.8, "highest_NQR_line_MHz": 4.64}, "Al3": {"Vzz_1e21_V_per_m2": 3.06, "asymmetry": 0.75, "isotope": "27Al", "quadrupole_coupling_size_MHz": 10.8, "highest_NQR_line_MHz": 2.99}, "Si": {"Vzz_1e21_V_per_m2": -2.55, "asymmetry": 0.87}}}, "ground_state": {"method": "r²SCAN", "program": "dft", "energy_above_hull_meV_per_atom": 54, "magnetic_order": "none"}, "notes_on_the_results": {"notes": ["By Löwdin's projections in the DFT code, Ir's d orbitals hold 8.16 electrons, and dxy + dx²−y² − (dxz + dyz)/2 − dz² is −0.02, with z along the axis of Vzz. These counts move charge from anions to cations, so they compare only between sites with like neighbours, and to about 0.03 electron. A positive imbalance makes Vzz more positive, but uneven p orbitals, which aren't counted, often outweigh it.", "The gradient at Ir is less sure than the known error says.", "At Al1, Al2, Al3 and Si, a coarser mesh of k-points may change the gradient by up to a quarter, or by 0.04 × 10²¹ V/m² where it is small.", "Where the asymmetry is near 1, Vzz's sign and axis say little."]}, "run_times": {"this_property": ["r²SCAN single point with electric field gradients (11 atoms, 1,080 k-points): 34 s on 4 vCPUs (Intel Xeon).", "r²SCAN single point with electric field gradients on a coarser k-mesh as a check (11 atoms, 540 k-points): 39 s on 4 vCPUs (Intel Xeon).", "r²SCAN single point (11 atoms, 540 k-points): 10 s on 16 vCPUs (AMD EPYC).", "Together these used 7.5 vCPU-minutes."]}}